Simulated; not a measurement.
{"formula": "Hg11Ga4As4Br16", "space_group": "C2/m", "property": "Bader charges", "method": {"name": "r²SCAN+rVV10, with Bader's analysis of the density", "program": "our DFT code", "known_error": "In our tests on over 100 crystals, our DFT code's and VASP's mean charges of an element differed by 0.01 e in the median, and by about 0.3 e at most, in perchlorates, where our DFT code's match a calculation with all the electrons."}, "notes": ["A Bader charge is not an oxidation state: in a salt it's usually smaller, and in an alloy it also counts how the atoms share the space.", "Our own script averages the atoms' charges, and gives any maximum of the density on a bond between two like atoms of a non-metal or metalloid to those atoms.", "The values leave out spin–orbit coupling.", "The remaining notes are on the crystal's structure and ground state.", "The gap in r²SCAN+rVV10 is typically 20 to 30% too narrow, by our tests."], "caution": "The crystal's structure or ground state is in some doubt; see the notes after the results.", "structure": {"cell": {"a": 13.184, "b": 7.575, "c": 22.794, "beta": 101.31}, "sites": [["Hg", "2a", 0, 0, 0], ["Hg", "4i", 0.008, 0, 0.1153], ["Hg", "4i", 0.1943, 0, 0.286], ["Hg", "4i", 0.4592, 0, 0.4436], ["Hg", "8j", 0.0553, 0.2518, 0.7218], ["Ga", "4i", 0.2625, 0, 0.6126], ["Ga", "4i", 0.3147, 0, 0.111], ["As", "4i", 0.0141, 0, 0.2291], ["As", "4i", 0.3813, 0, 0.3324], ["Br", "4i", 0.0845, 0, 0.5779], ["Br", "4i", 0.2959, 0, 0.7177], ["Br", "4i", 0.2804, 0, 0.0081], ["Br", "4i", 0.5069, 0, 0.8496], ["Br", "8j", 0.161, 0.2455, 0.4173], ["Br", "8j", 0.2554, 0.2531, 0.8485]], "relaxed_in": "r²SCAN+rVV10", "starting_structure": "a measured one from the Crystallography Open Database"}, "values": {"mean_charges_e": {"Hg": 0.28, "Ga": 1.39, "As": -0.04, "Br": -0.53}, "mean_basin_volumes_Å3": {"Hg": 30.7, "Ga": 12.5, "As": 24.2, "Br": 38.1}}, "ground_state": {"method": "r²SCAN+rVV10", "program": "our DFT code", "energy_above_hull_meV_per_atom": 0, "magnetic_order": "none"}, "notes_on_the_results": {"notes": ["The remaining notes are on the crystal's structure and ground state.", "The crystal's relaxation moved far from the starting structure."]}, "run_times": {"this_property": ["Our DFT code, r²SCAN+rVV10 single point with Bader charges (35 atoms, 36 k-points): 55 s on 16 vCPUs (AMD EPYC)."]}}